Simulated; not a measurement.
{"title": "A matched pair for the selective deposition of Mo: MoCl₅, with Hacac as the inhibitor, on Mo(110) and on ZrO₂", "precursor": "MoCl₅ [molybdenum pentachloride]", "inhibitor": "Hacac [acetylacetone (enol)]", "co-reactant": "H₂ [hydrogen]", "series": ["Selective deposition: MoCl₅ [molybdenum pentachloride], after each inhibitor, on two surfaces. The first is bare Mo(110), and the second is hydroxylated monoclinic ZrO₂(-111), with 4.5 bridging OH per nm²", "Selective deposition: MoCl₅ [molybdenum pentachloride], after Hacac [acetylacetone (enol)], on two surfaces. The first is bare Mo(110), and the second is each member in turn"], "method": "Plane-wave PAW DFT, on periodic slabs. Learned potentials quenched any glass and proposed the poses and paths, and r²SCAN+rVV10 refined the lowest, so it gives the structures, bond lengths and charges. The other functionals' energies are single points on those structures, with hybrids only where the slab has a gap. A lower pose or path may exist, and only a few sorts of first reaction were searched. On a layer those were up to three sorts at what is left of the surface, and one attack on the inhibitor.", "known_errors": "Such calculations failed our test of whether they predict a measured selectivity. A kinetic rule, which we fixed beforehand, turned their energies into a call of growth on one surface, on the other, or with no selectivity. It was right for 22 of 50 published cases (44%), where always saying “no selectivity” is right for 25. Of the 25 selective cases it got 6 and had 3 backwards, and it called 9 of the other 25 selective. Where all the functionals agreed it was right for 19 of 38. On 24 further cases it got 11, as does that same guess. This tests the slabs, the energies and that rule together, and says nothing of any one energy's accuracy. The simpler comparisons of rates that are given here weren't tested themselves, and neither they nor the methods' agreement should be read as a forecast of whether or where a film grows. Each surface is one small, ideal patch, which is taken to stay as it is. A rate is that of the most reactive site that was found, however scarce, so a face with few such sites can seem as reactive as one with many. Steps, grain boundaries, dirt, later reactions, the precursor's decomposition in the gas and the growth of nuclei are left out, so a ratio of first steps' rates isn't a film's selectivity. This method's transition states missed our check against measurements: r²SCAN+rVV10 put 18 of 19, mostly of small molecules on silicon and metals, lower against the gas than experiments do, and was off by 0.38 eV on average (76% of their mean size, or 3.7 decades in a rate at 250 °C), and rev-vdW-DF2 by 0.30 eV (59%). A second check judged r²SCAN+rVV10's mean errors by pass marks that we fixed beforehand. Its measurements are mostly of small molecules, and its desorptions mostly of weakly bound ones, near 200 K. The 55 free-energy barriers to desorption from metals were 22% off, mostly too high, which passes, but is no better than guessing one value for all (rev-vdW-DF2 was 30% off, mostly too low, and misses). Without Au and Ag r²SCAN+rVV10's error is 32%, which would miss. The 31 on bare oxides and graphite were 18% off, which passes (rev-vdW-DF2 was 29% off, and misses). The 20 prefactors of desorption were 1.5 decades off, mostly too high, which only just passes, but is no better than guessing one value for all. The 16 free-energy barriers to a first reaction on metals were 26% off, mostly too low, which misses (rev-vdW-DF2 was 26% off, mostly too low, and misses). The 14 free-energy barriers to a layer's decomposition on metals were 51% off, mostly too high, which misses, and is no better than guessing one value for all (rev-vdW-DF2 was 50% off, and misses). The worst was four times too high, in a perfect layer that left its fragments no free site, and 3 more layers gave no value. The 10 chances that a precursor reacts at a collision were 4.2 decades off, too high in 8, which misses, and is no better than guessing one value for all (rev-vdW-DF2 was 4.0 decades off, too high in 8, and misses). About half of those references are our estimates from the dose that saturates a face, whereas the calculation is for its best site. The 12 chances that H₂ or CH₄ reacts at a collision with a metal were 1.6 decades off, too high in 12, which passes (rev-vdW-DF2 was 1.0 decades off, too high in 10, and passes). The 43 full layers' densities were 27% off, which misses. On metals the outcome was right for 42 of 43 molecules that react on heating, and 18 of 27 that leave whole, which misses. Another 5 of its slowest cases hadn't ended. No rate was checked for a precursor of Mo, Ru or Hf, on a native oxide, or for any precursor on a layer.", "definitions": "Energies are electronic ones, in eV, with no zero-point term. A binding energy, a top and a reaction energy count from the surface and the molecule apart, and are negative where they lie lower. A reaction's top is its highest saddle, or what stands in for one, and its products may lie higher still. Its barrier is that top above the whole molecule's bound state, as it's given. No barrier was searched between that state and the gas or a path's start, so the desorption barrier is taken as the binding's size. A reaction's values are those of the site where its path was followed, and its product may lie lower at another. A table of the fastest reaction's rates takes each method's own fastest at each temperature. But on a layer each reaction's way in from the gas was followed too, and gives the top where it's the harder step. A layer's loss counts from the intact layer, with any co-reactant apart. It's that of one of the better-held molecules, so a weaker one may go sooner, and the last ones later. A method that has no value for it is given r²SCAN+rVV10's in the fates. Those and the uptakes are a freshly dosed layer's, before any co-reactant. A star marks what is bound to the surface, and ·H a molecule or ligand that has taken up a hydrogen.", "rates": {"about": "Rates are by transition-state theory, from each named method's energies on r²SCAN+rVV10's structures, with a value for each temperature. The spread is the range of the methods' logarithms. rev-vdW-DF2 and optB88-vdW are close kin, so their agreement shows little. Gases are ideal, with their translation, rigid rotation, symmetry number and spin. Calculated vibrations are r²SCAN+rVV10's harmonic ones, of the whole molecule and of the surface's light atoms that it engages. A small imaginary one counts as real, and any under 50 cm⁻¹ is raised to that. Vibrations from the clean face are r²SCAN+rVV10's harmonic ones for the same sort of state without the inhibitor, so they leave out any entropy that crowding takes. Estimated vibrations come from a rule of ours, which turns a gas's rigid motions into soft vibrations and is fitted to calculated ones, so their prefactors are only typical ones. On 919 calculated states, most of them outside that fit, it misses the free energy's thermal part by 12% on average (about 13-fold in a rate at 280 °C), and by far more with bulky ligands, so it's shifted to match a like calculated state where there is one. Every site is taken to cover 0.2 nm², to match the calculated one, to ignore its neighbours and to trap each molecule that strikes it while it's empty. Desorption follows from that by detailed balance. “At once” marks a constant over kT/h, about 10¹³ s⁻¹, where this theory fails and no spread is given. A reaction's rate is how fast an unreacted site is converted for good, if that were its only reaction. A product can fall back until its by-product leaves, or until a further step uses it up, which is assumed to take a second. Only the time that a site spends unreacted is counted, so a rate can exceed that step's. A reaction with no barrier, whose product lies below the bound molecule, is taken straight from the gas, with no wait as that molecule, so its rate is an upper limit. A layer's group that leaves as a molecule counts as lost only once it's in the gas. An H atom that splits off an arriving molecule on a metal is assumed not to return. The rate includes the wait for a molecule, so it can't exceed the collisions, and methods that all reach that limit may still differ on the barrier. Tunnelling, other conformers and a weakly bound molecule's free gliding are left out, so the spread isn't the whole error. These are single steps on an ideal face, and not rates of growth.", "celsius": [250, 400, 550], "pressures_Pa": {"precursor": 10, "inhibitor": 100, "co-reactant": 100}}, "surfaces": {"Mo(110)": {"is": "bare Mo(110)", "work_function_eV": {"r²SCAN+rVV10": 4.74}}, "ZrO₂": {"is": "hydroxylated monoclinic ZrO₂(-111), with 4.5 bridging OH per nm²", "note": "Every OH bridges two Zr, whereas half of those on the like face of HfO₂ are terminal, so the two differ in their sites as well as their cation.", "slab's_band_edges_from_the_vacuum_eV": {"r²SCAN+rVV10": {"highest_filled": -6.52, "lowest_empty": -2.09}, "HSE06-D3(BJ)": {"highest_filled": -7.22, "lowest_empty": -1.67}}}}, "precursor_on_the_clean_surfaces": {"Mo(110)": {"cell": "1.12 nm², 64 atoms before the gas, 3×3 k-points and 510 eV", "doubts": ["Some of these results are doubtful; see the notes after them."], "whole_molecule": {"held_by": "4 bonds between its Mo and the face's Mo and 8 bonds between its Cl and the face's Mo", "shortest_distances_Å": {"its Mo to the face's Mo": 2.58, "its Cl to the face's Mo": 2.41}, "its_most_stretched_bond": "Mo–Cl, by 16%", "bader_charge_of_the_bound_molecule_e": -1.8, "binding_energy_eV": {"r²SCAN+rVV10": -6.78, "rev-vdW-DF2": -6.31, "optB88-vdW": -6.23, "spread": "0.55 eV (8%)"}, "vibrations": "calculated", "desorption": {"log10_prefactor_per_second_at_400_C": 17.4, "log10_rate_constant_per_second": {"r²SCAN+rVV10": [-46.6, -32.3, -23.3], "rev-vdW-DF2": [-42.0, -28.8, -20.4], "optB88-vdW": [-41.3, -28.2, -19.9], "spread": [5.3, 4.1, 3.4]}}}, "fastest_reaction_by_r²SCAN+rVV10_at_400_C": {"equation": "MoCl₅ → MoCl₄* + Cl*", "doubts": ["Some of these results are doubtful; see the notes after them."], "sort": "scission of its Mo–Cl bond", "bader_charge_of_the_gas's_atoms_at_its_end_e": -2.19, "reaction_energy_eV": {"r²SCAN+rVV10": -7.56, "rev-vdW-DF2": -6.98, "optB88-vdW": -6.85, "spread": "0.71 eV (9%)"}, "vibrations": "calculated", "notes_on_the_results": {"doubts": ["No barrier was found on the path to its product, so its rate is an upper limit."]}}, "notes_on_the_results": {"doubts": ["The search for poses also met a reacted state (MoCl₅ → MoCl₃* + Cl* + Cl*) at about -7.7 eV in r²SCAN+rVV10, below the bound molecule and every product on the surface that is given. No path to it is given, so the molecule may be held more firmly than these values and rates suggest."]}}, "ZrO₂": {"cell": "1.33 nm², 126 atoms before the gas, 1×1 k-points and 540 eV", "doubts": ["Some of these results are doubtful; see the notes after them."], "whole_molecule": {"held_by": "1 bond between its Mo and the face's O, 3 bonds between its Cl and the face's Zr and 3 hydrogen bonds between its Cl and the face's H", "shortest_distances_Å": {"its Mo to the face's O": 1.73, "its Cl to the face's Zr": 2.79, "its Cl to the face's H": 2.28}, "its_most_stretched_bond": "Mo–Cl, by 15%", "bader_charge_of_the_bound_molecule_e": -0.65, "binding_energy_eV": {"r²SCAN+rVV10": -3.32, "rev-vdW-DF2": -2.8, "optB88-vdW": -3.0, "HSE06-D3(BJ)": -3.8, "ωB97M-V": -3.63, "spread": "1.00 eV (30%)"}, "vibrations": "calculated", "desorption": {"log10_prefactor_per_second_at_400_C": 17.6, "log10_rate_constant_per_second": {"r²SCAN+rVV10": [-13.1, -6.2, -1.9], "rev-vdW-DF2": [-8.0, -2.3, 1.3], "optB88-vdW": [-10.0, -3.8, 0.1], "HSE06-D3(BJ)": [-17.7, -4.8], "ωB97M-V": [-16.1, -8.5, -3.8]}}}, "fastest_reaction_by_r²SCAN+rVV10_at_400_C": {"equation": "MoCl₅ → MoCl₄* + Cl*, with one of the face's O pulled off it and onto the Mo in the product's settled form", "doubts": ["Some of these results are doubtful; see the notes after them."], "sort": "scission of its Mo–Cl bond", "lengths_at_its_top_Å": {"Mo–Cl, parting": 3.56, "Mo–O, forming": 1.71, "Cl–Zr, forming": 2.54}, "bader_charge_of_the_gas's_atoms_at_its_end_e": -0.82, "reaction_energy_eV": {"r²SCAN+rVV10": -3.86, "rev-vdW-DF2": -3.26, "optB88-vdW": -3.47, "HSE06-D3(BJ)": -4.39, "ωB97M-V": -4.4, "spread": "1.14 eV (30%)"}, "vibrations": "calculated and estimated", "log10_prefactor_per_second_at_400_C": 13.2, "notes_on_the_results": {"doubts": ["Its top has no imaginary vibration among the atoms that were moved, so it's very flat, or needs more of the face to move.", "Its saddle is very loose, or another motion's.", "Its reaction energy is that of a lower form of the product, to which no way was calculated."]}}, "other_reactions": [{"equation": "O–H* + MoCl₅ → O–MoCl₄* + HCl", "r²SCAN+rVV10": {"reaction_energy_with_the_by_product_in_the_gas_eV": -2.68}, "notes_on_the_results": {"doubts": ["A path with a saddle 1.12 eV lower was passed over, for its poorer product or its other stages."]}}], "notes_on_the_results": {"doubts": ["The face has rearranged under the bound molecule, in that 1 of its Zr–O and 1 of its O–H bonds parted. The binding includes that, and no barrier to it was searched for.", "D3's coefficients for Mo switch near these structures, by a step of about 0.11 eV for each such atom, so HSE06-D3(BJ)'s values are less sure."]}}}, "inhibitor_on_the_clean_surfaces": {"Mo(110)": {"cell": "1.12 nm², 64 atoms before the gas, 3×3 k-points and 540 eV", "whole_molecule": {"held_by": "2 bonds between its O and the face's Mo and 6 bonds between its C and the face's Mo", "shortest_distances_Å": {"its O to the face's Mo": 2.04, "its C to the face's Mo": 2.22}, "its_most_stretched_bond": "C–O, by 10%", "bader_charge_of_the_bound_molecule_e": -1.25, "binding_energy_eV": {"r²SCAN+rVV10": -2.92, "rev-vdW-DF2": -2.55, "optB88-vdW": -2.43, "spread": "0.49 eV (17%)"}, "vibrations": "calculated", "desorption": {"log10_prefactor_per_second_at_400_C": 20.0, "log10_rate_constant_per_second": {"r²SCAN+rVV10": [-8.1, -1.8, 2.1], "rev-vdW-DF2": [-4.5, 1.0, 4.4], "optB88-vdW": [-3.3, 1.9]}}}, "fastest_reaction_by_r²SCAN+rVV10_at_400_C": {"equation": "Hacac → C₅H₇O₂* + H*, by C–H scission", "doubts": ["Some of these results are doubtful; see the notes after them."], "sort": "scission of one of its C–H bonds", "lengths_at_its_top_Å": {"C–H, parting": 1.49}, "bader_charge_of_the_gas's_atoms_at_its_end_e": -1.76, "reaction_energy_eV": {"r²SCAN+rVV10": -3.53, "rev-vdW-DF2": -3.11, "optB88-vdW": -3.0, "spread": "0.53 eV (15%)"}, "vibrations": "calculated", "log10_prefactor_per_second_at_400_C": 13.3, "notes_on_the_results": {"doubts": ["Its reaction energy is that of a lower form of the product, to which no way was calculated."]}}, "other_reactions": [{"equation": "Hacac → acac* + H*, by O–H scission", "r²SCAN+rVV10": {"reaction_energy_eV": -3.8}}]}, "ZrO₂": {"cell": "1.33 nm², 126 atoms before the gas, 1×1 k-points and 540 eV", "whole_molecule": {"held_by": "2 bonds between its O and the face's Zr and 1 hydrogen bond between its H and the face's O", "shortest_distances_Å": {"its O to the face's Zr": 2.39, "its H to the face's O": 2.17}, "bader_charge_of_the_bound_molecule_e": 0.01, "binding_energy_eV": {"r²SCAN+rVV10": -1.27, "rev-vdW-DF2": -1.02, "optB88-vdW": -1.22, "HSE06-D3(BJ)": -1.25, "ωB97M-V": -1.34, "spread": "0.32 eV (25%)"}, "vibrations": "calculated", "desorption": {"log10_prefactor_per_second_at_400_C": 18.2, "log10_rate_constant_per_second": {"r²SCAN+rVV10": [7.2, 9.7, 11.2], "rev-vdW-DF2": [9.7, 11.6, 12.8], "optB88-vdW": [7.7, 10.1, 11.5], "HSE06-D3(BJ)": [7.4, 11.3], "ωB97M-V": [6.6, 9.2, 10.8]}}}, "fastest_reaction_by_r²SCAN+rVV10_at_400_C": {"equation": "OH* + Hacac → acac* + H₂O (one of its paths)", "sort": "condensation of its O–H with the face's O–H group", "lengths_at_its_top_Å": {"O–H, parting": 0.99, "H–O, forming": 2.07, "Zr–O, forming": 2.38}, "reaction_energy_with_the_by_product_in_the_gas_eV": {"r²SCAN+rVV10": -0.67, "rev-vdW-DF2": -0.53, "optB88-vdW": -0.72, "HSE06-D3(BJ)": -0.85, "ωB97M-V": -0.82, "spread": "0.32 eV (48%)"}, "desorption_barrier_of_the_by_product_eV": {"r²SCAN+rVV10": 0.63, "rev-vdW-DF2": 0.58, "optB88-vdW": 0.6, "HSE06-D3(BJ)": 0.59, "ωB97M-V": 0.53, "spread": "0.10 eV (16%)"}, "vibrations": "calculated and estimated", "log10_prefactor_per_second_at_400_C": 13.5}, "other_reactions": [{"equation": "Hacac → acac* + H*, by O–H scission", "doubts": ["Some of these results are doubtful; see the notes after them."], "r²SCAN+rVV10": {"reaction_energy_eV": -1.81}, "notes_on_the_results": {"doubts": ["At 400 °C its product mostly falls back.", "Its top is a saddle that a separate search of ours found, and wasn't converged again here."]}}, {"equation": "OH* + Hacac → acac* + H₂O (one of its paths)", "r²SCAN+rVV10": {"reaction_energy_with_the_by_product_in_the_gas_eV": -0.37}, "notes_on_the_results": {"doubts": ["No barrier was found."]}}]}}, "inhibitor_layers": {"Mo(110)": {"form": "a layer of C₅H₇O₂ from Hacac, held by C–Mo and O–Mo bonds (Hacac → C₅H₇O₂* + ½ H₂)", "height_Å": 4.3, "bonds_to_the_face": {"C–Mo": {"for_each_molecule": 4.0, "mean_Å": 2.37}, "O–Mo": {"for_each_molecule": 4.6, "mean_Å": 2.19}}, "share_of_the_face_hidden_from_above": 0.97, "widest_opening_from_above_Å": 0.9, "widest_opening_with_one_missing_Å": 2.8, "energy_of_adding_the_first_eV": {"r²SCAN+rVV10": -3.29, "rev-vdW-DF2": -3.01, "optB88-vdW": -2.99, "spread": "0.30 eV (9%)"}, "loss_by_H₂": {"equation": "C₅H₇O₂* + H₂ → Hacac + H*", "doubts": ["Some of these results are doubtful; see the notes after them."], "reaction_energy_with_the_by_product_in_the_gas_eV": {"r²SCAN+rVV10": 1.3, "rev-vdW-DF2": 1.06, "optB88-vdW": 1.21, "spread": "0.24 eV (18%)"}, "vibrations": "calculated", "log10_rate_per_molecule_per_second": {"rev-vdW-DF2": [-3.8, -2.2, -1.1], "optB88-vdW": [-4.4, -2.6]}, "notes_on_the_results": {"doubts": ["The layer is crowded, in that its weakest molecule gains 2.1 eV less than a lone one in r²SCAN+rVV10. Any one molecule's loss can relieve that, so a fast loss may only thin the layer."]}}}, "ZrO₂": {"form": "a layer of C₅H₇O₂ from Hacac, held by O–Zr bonds, in place of some of the face's OH (Hacac + OH* → C₅H₇O₂* + H₂O)", "molecules_in_the_cell": 4, "molecules_per_nm2": 3.0, "height_Å": 4.0, "bonds_to_the_face": {"O–Zr": {"for_each_molecule": 2.2, "mean_Å": 2.23}}, "share_of_the_face_hidden_from_above": 0.89, "widest_opening_from_above_Å": 1.4, "widest_opening_with_one_missing_Å": 3.7, "face's_protons_left_in_the_cell": {"O–H": 2}, "energy_of_adding_the_first_eV": {"r²SCAN+rVV10": -0.98, "rev-vdW-DF2": -0.8, "optB88-vdW": -0.98, "HSE06-D3(BJ)": -1.09, "ωB97M-V": -1.12, "spread": "0.32 eV (33%)"}, "loss_by_heat": {"equation": "C₅H₇O₂* + H* → Hacac", "doubts": ["The step C₅H₇O₂* + H* → Hacac uses up a cell's 2 remaining acidic H, so by itself it can take at most 2 of its 4 molecules, and only thins the layer.", "Some of these results are doubtful; see the notes after them."], "reaction_energy_with_the_by_product_in_the_gas_eV": {"r²SCAN+rVV10": 2.38, "rev-vdW-DF2": 1.96, "optB88-vdW": 2.29, "HSE06-D3(BJ)": 2.32, "ωB97M-V": 2.67, "spread": "0.71 eV (30%)"}, "vibrations": "calculated and estimated", "log10_rate_per_molecule_per_second": {"rev-vdW-DF2": [-10.8, -5.4, -1.9], "optB88-vdW": [-6.7, -3.0], "HSE06-D3(BJ)": [-13.3, -7.3, -3.5], "ωB97M-V": [-16.3, -9.6, -5.4]}, "notes_on_the_results": {"doubts": ["A constrained structure stands in for its transition state, so its rate is rough.", "The layer is crowded, in that its weakest molecule gains 0.6 eV less than a lone one in r²SCAN+rVV10. Any one molecule's loss can relieve that, so a fast loss may only thin the layer."]}}, "loss_by_H₂": {"equation": "C₅H₇O₂* + H₂ → Hacac + H*", "doubts": ["Some of these results are doubtful; see the notes after them."], "reaction_energy_with_the_by_product_in_the_gas_eV": {"r²SCAN+rVV10": 2.74, "rev-vdW-DF2": 2.49, "optB88-vdW": 2.85, "HSE06-D3(BJ)": 2.66, "ωB97M-V": 2.87, "spread": "0.38 eV (14%)"}, "vibrations": "calculated", "log10_rate_per_molecule_per_second": {"r²SCAN+rVV10": [-18.1, -13.1, -10.0], "rev-vdW-DF2": [-17.6, -12.8, -9.7], "optB88-vdW": [-18.4, -13.2, -10.0], "HSE06-D3(BJ)": [-17.7, -12.8, -9.7], "ωB97M-V": [-18.7, -13.4, -10.2], "spread": [1.1, 0.6, 0.5]}, "notes_on_the_results": {"doubts": ["The layer is crowded, in that its weakest molecule gains 0.6 eV less than a lone one in r²SCAN+rVV10. Any one molecule's loss can relieve that, so a fast loss may only thin the layer."]}}}}, "precursor_on_a_full_layer": {"Mo(110)": {"doubts": ["Some of these results are doubtful; see the notes after them."], "whole_molecule": {"held_by": "the charge that it has traded with the surface, with no bond or hydrogen bond, going by distances", "shortest_distances_Å": {"its Mo to an inhibitor's H": 2.91}, "height_of_its_Mo_above_the_undisturbed_layer's_highest_heavy_atom_Å": 2.5, "bader_charge_of_the_bound_molecule_e": -0.86, "binding_energy_eV": {"r²SCAN+rVV10": -1.92, "rev-vdW-DF2": -1.47, "optB88-vdW": -1.7, "spread": "0.45 eV (23%)"}, "vibrations": "estimated", "desorption": {"log10_prefactor_per_second_at_400_C": 16.8, "log10_rate_constant_per_second": {"r²SCAN+rVV10": [-0.3, 3.5, 5.9], "rev-vdW-DF2": [4.0, 6.9, 8.7], "optB88-vdW": [1.8, 7.3]}}}, "note_on_the_rates": "They take the molecule to wait as the bound ion, whose coverage isn't known. An empty site's rate, which is an upper limit, has a log10 of -2.4 at 400 °C in r²SCAN+rVV10.", "notes_on_the_results": {"doubts": ["The bound precursor is partly or wholly an ion, with no bond to the face or the layer. Such ions repel, so this binding holds only for about one to a cell, and doesn't show that they would fill the sites. No hybrid checked that transfer of charge, which semilocal functionals tend to overstate."]}}, "ZrO₂": {"cell": "1.33 nm², with 174 atoms in the slab and its layer, 1×1 k-points and a cutoff of 540 eV", "doubts": ["Some of these results are doubtful; see the notes after them."], "not_searched": ["The products of an attack at the O that anchors the inhibitor, with a ligand going to the face's Zr didn't keep their bonds as DFT relaxed them."], "whole_molecule": {"held_by": "the charge that it has traded with the surface, with hydrogen bonding of its Cl to the face's H", "shortest_distances_Å": {"its Cl to the face's H": 2.45}, "height_of_its_Mo_above_the_undisturbed_layer's_highest_heavy_atom_Å": 1.1, "bader_charge_of_the_bound_molecule_e": -0.43, "binding_energy_eV": {"r²SCAN+rVV10": -0.71, "rev-vdW-DF2": -0.51, "optB88-vdW": -0.79, "HSE06-D3(BJ)": -0.69, "spread": "0.28 eV (39%)"}, "vibrations": "estimated", "desorption": {"log10_prefactor_per_second_at_400_C": 16.5, "log10_rate_constant_per_second": {"r²SCAN+rVV10": [11.1, 12.3, 13.1], "rev-vdW-DF2": [13.0, "at once", "at once"], "optB88-vdW": [10.3, 11.7, 12.6], "HSE06-D3(BJ)": [11.3, 13.2]}}}, "fastest_reaction_by_r²SCAN+rVV10_at_400_C": {"equation": "O–H* + MoCl₅ → O–MoCl₄* + HCl", "doubts": ["Some of these results are doubtful; see the notes after them."], "sort": "exchange of its Cl with the face's O–H", "lengths_at_its_top_Å": {"O–H, parting": 1.39, "H–Cl, forming": 1.41, "Mo–O, forming": 1.81}, "reaction_energy_with_the_by_product_in_the_gas_eV": {"r²SCAN+rVV10": 0.08, "rev-vdW-DF2": 0.39, "optB88-vdW": 0.19, "HSE06-D3(BJ)": -0.18, "spread": "0.57 eV"}, "vibrations": "estimated", "log10_prefactor_per_second_at_400_C": 12.4, "notes_on_the_results": {"doubts": ["Its saddle wasn't followed down to the reactants and the products.", "In the learned potential its products didn't keep the equation's bonds while they lay together on the surface, so only their energy apart is given.", "The search moved inhibitors by up to 2.3 Å across the face, and the energies include that. No barrier to those moves was calculated, so the layer may block more than this shows.", "Other bonds changed too, or an inhibitor was pushed up, and the energies include that."]}}, "notes_on_the_results": {"doubts": ["The bound precursor is partly or wholly an ion, with no bond to the face or the layer. Such ions repel, so this binding holds only for about one to a cell, and doesn't show that they would fill the sites.", "The search moved inhibitors by up to 2.1 Å across the face, and the energies include that. No barrier to those moves was calculated, so the layer may block more than this shows.", "Other bonds changed too, or an inhibitor was pushed up, and the energies include that."]}}}, "precursor_on_a_layer_with_one_molecule_missing": {"Mo(110)": {"not_searched": ["No further reaction was searched, since in the learned potential the precursor reacts freely with the face itself."], "whole_molecule": {"held_by": "bonding of its Cl to the face's Mo and bonding of its Mo to an inhibitor's O", "shortest_distances_Å": {"its Cl to the face's Mo": 2.42}, "height_of_its_Mo_above_the_undisturbed_layer's_highest_heavy_atom_Å": 0.4, "bader_charge_of_the_bound_molecule_e": -1.38, "binding_energy_eV": {"r²SCAN+rVV10": -3.76, "rev-vdW-DF2": -2.92, "optB88-vdW": -3.13, "spread": "0.84 eV (22%)"}, "vibrations": "estimated", "desorption": {"log10_prefactor_per_second_at_400_C": 18.1, "log10_rate_constant_per_second": {"r²SCAN+rVV10": [-16.9, -9.0, -4.1], "rev-vdW-DF2": [-8.8, -2.8, 1.0], "optB88-vdW": [-10.8, -4.3, -0.3], "spread": [8.1, 6.2, 5.1]}}}, "fastest_reaction_by_r²SCAN+rVV10_at_400_C": {"equation": "MoCl₅ → MoCl₄* + Cl*", "doubts": ["Some of these results are doubtful; see the notes after them."], "sort": "scission of its Mo–Cl bond", "lengths_at_its_top_Å": {"Mo–Cl, parting": 3.25}, "reaction_energy_eV": {"r²SCAN+rVV10": -3.27, "rev-vdW-DF2": -2.59, "optB88-vdW": -2.67, "spread": "0.68 eV (21%)"}, "vibrations": "from the clean face and estimated", "log10_prefactor_per_second_at_400_C": 13.2, "notes_on_the_results": {"doubts": ["By r²SCAN+rVV10 at 400 °C its product mostly falls back, so its rate rests on the assumed further step, and would be higher if that is quicker, as when its parts move apart on the metal or one of them desorbs.", "Its saddle wasn't followed down to the reactants and the products."]}}}}, "comparison": {"about": "These are calculated steps on ideal slabs, and no forecast of whether or where a film grows, even where the methods agree. A rule that we built on such steps called 22 of 50 published cases of selective deposition rightly (44%), where always saying “no selectivity” gets 25. What follows comes from the same states as the rates above. The precursor's uptake is how often an empty site gains it for at least a second. Where the bound molecule stays that long, every collision is assumed to count, less any that a calculated saddle before that state turns back. Otherwise it's the collisions times the chance of its likeliest reaction that leaves its central atom there. It has a range where a product can fall back or carry that atom off, or where the whole molecule, if it ignored its neighbours, would fill most sites but leaves within a second, as the further step that uses that state up takes a second or no time. Where r²SCAN+rVV10 has a by-product leave within that second, its calculated exit is the further step, and gives no range. By our own criterion the inhibitor stays where a lone molecule takes the layer's form within 100 s at 100 Pa, and then can't return to the gas within a second. A form that loses an H to a metal, or an acidic one to a bare metallic nitride's N or a metal's adsorbed O (whose hop to the metal is assumed), stays instead unless it's over 0.2 eV uphill in free energy, with that H adsorbed or gone as H₂ at 0.1 Pa, and always where we lack the H's energy. The layer is then taken to be complete, unless heat removes one of its molecules, or takes one over the top of a scission on a metal (other than a β hydrogen's), within a second, which may only thin it, and the precursor then has no rate. Nor has it where a form that wouldn't last crosses such a top, or loses one of two fragments other than H, sooner than it returns to the gas. Otherwise, where no form stays the surface is taken to be clean, though a few molecules may still break there, and where only another form does, whose layer wasn't calculated, the precursor has no rate. A layer is full by our own cut-off on what a further molecule gains, and a missing molecule's site is as it was before the inhibitor came. Further bonds, cross-links and reactions of a molecule's leftover ligands are left out, and only a few sorts of loss were searched. A form that has given off a by-product is assumed not to return, though on a hydroxylated oxide it might, by taking a neighbouring OH's proton.", "the_inhibitor's_fate": {"Mo(110)": {"note": "These leave out its decomposition, which has no calculated rate.", "r²SCAN+rVV10": ["stays unless it decomposes", "stays unless it decomposes", "stays unless it decomposes"], "rev-vdW-DF2": ["stays unless it decomposes", "stays unless it decomposes", "stays but may not fill its layer"], "optB88-vdW": ["stays unless it decomposes", "stays unless it decomposes", "stays unless it decomposes"]}, "ZrO₂": {"rev-vdW-DF2": ["stays", "stays", "stays"], "optB88-vdW": ["stays", "stays", "stays"], "ωB97M-V": ["stays", "stays", "stays"]}}, "log10_of_the_precursor's_uptake_on_Mo(110)_over_that_on_ZrO₂": {"without the inhibitor": {"r²SCAN+rVV10": [0.0, 0.0, 0.0], "rev-vdW-DF2": [0.0, 0.0, 0.0], "optB88-vdW": [0.0, 0.0, 0.0], "spread": [0.0, 0.0, 0.0]}}, "at_400_C": {"without the inhibitor": "By r²SCAN+rVV10, on Mo(110) the precursor binds by 6.8 eV and stays, and is assumed to be taken up at every collision, which is an upper limit, as any barrier on its way in is left out. On ZrO₂ the precursor binds by 3.3 eV and stays, and is assumed to be taken up at every collision, which is an upper limit, as any barrier on its way in is left out. On ZrO₂ the face has to rearrange to reach its bound state. Its calculated uptake is within tenfold on the two by all 3 methods. It's over 1 s⁻¹ on both by all 3 methods."}}, "run_times": {"about": "Measured hours of all the calculations that this pair draws on, most of which other records share. A card is a GPU.", "programs": ["dft", "dft", "PET-MAD-S 1.6.0", "simple-dftd3 1.7"], "r²SCAN+rVV10": {"core_hours": 1420.64}, "rev-vdW-DF2": {"core_hours": 129.9}, "optB88-vdW": {"core_hours": 141.99}, "HSE06-D3(BJ)": {"core_hours": 52.38, "card_hours": 0.21}, "ωB97M-V": {"core_hours": 35.46, "card_hours": 0.42}, "searches, and other runs": {"core_hours": 692.12, "card_hours": 0.35}}}